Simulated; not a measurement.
{"formula": "SnSiS3", "space_group": "P2_1/c", "property": "lattice thermal conductivity", "of": {"temperature_K": 300}, "method": {"name": "the phonons' Boltzmann equation with three-phonon, four-phonon and isotope scattering, and wave-like tunnelling between branches, on forces from r²SCAN+rVV10", "program": "The DFT code, phono3py 4.13 and FourPhonon 1.3, with our own scripts for the force constants", "known_error": "In our test of r²SCAN+rVV10 near 300 K on 14 crystals of layers or chains, and none of molecules, it was typically a factor of 1.4 from the measured value, and mostly too high."}, "notes": ["The crystal is taken as perfectly ordered, and any mixing of its elements on one kind of site, as in a solid solution, would usually lower the conductivity, and greatly if their masses differ widely.", "The conductivity is a mean over directions, for the perfect lattice as it is at 0 K, whether or not that survives to this temperature.", "The force constants were fitted to the forces in 70 randomly displaced supercells, with Born charges found by perturbation theory with r²SCAN.", "Across weak bonds the value is the least sure: in three layered crystals, other random supercells moved it by 11 to 24%, and the ratio of the best direction to the worst by up to 37%.", "The strongest bonds set the cubic forces' share, which says little of a loosely held atom.", "The carriers' medians are weighted by the heat that each mode carries, and that of the free path needn't be the product of the other two. These medians follow whichever modes still carry the heat, so more scattering can raise them.", "The carriers' speed along a direction is only its part that way, and the figures that name no direction are of the mean.", "Branches are counted from the lowest at each wavevector.", "The phonons' mesh has 315 wavevectors, and a listed mode's share of the heat is that of all its equivalent wavevectors together. The modes nearest Γ also stand for the longer waves that the mesh misses, so their shares, and those of the lowest frequencies, depend on the mesh.", "Tunnelling between branches is in the conductivity, and is left out of the shares of the heat and of the medians.", "An element's sites are numbered in the order in which the structure lists them.", "Wavevectors q are in the reciprocal axes of the conventional cell.", "The values leave out spin–orbit coupling.", "The remaining notes are on the crystal's structure and ground state.", "The gap in r²SCAN+rVV10 is typically 20 to 30% too narrow, by our tests."], "values": {"conductivity_W_per_m_K": 1.3, "conductivity_by_axis_W_per_m_K": {"a": 0.78, "b": 0.97, "c": 2.3}, "principal_conductivities_W_per_m_K": [0.69, 0.97, 2.3], "isotopically_pure_conductivity_W_per_m_K": 1.3, "conductivity_in_100_nm_grains_W_per_m_K": 0.97, "conductivity_by_axis_within_one_100_nm_grain_W_per_m_K": {"a": 0.53, "b": 0.78, "c": 1.7}, "frequency_below_which_heat_is_carried_in_100_nm_grains_cm-1": {"50%": 38, "90%": 460}, "percent_of_heat_by_the_lowest_three_branches_in_100_nm_grains": 54, "lattice_thermal_diffusivity_mm2_per_s": 0.88, "isochoric_heat_capacity_MJ_per_m3_K": 1.49, "heat_carriers": {"median_free_path_nm": 27, "median_speed_km_per_s": 2.0, "median_lifetime_ps": 13, "percent_of_heat_capacity_that_carries_half_the_heat": 0.55}, "heat_carriers_along_the_best_direction": {"median_speed_km_per_s": 1.8, "median_lifetime_ps": 9.3, "percent_of_heat_capacity_that_carries_half_the_heat": 0.49}, "heat_carriers_along_the_worst_direction": {"median_speed_km_per_s": 1.3, "median_lifetime_ps": 27, "percent_of_heat_capacity_that_carries_half_the_heat": 0.11}, "frequency_below_which_heat_is_carried_cm-1": {"50%": 29, "90%": 389}, "percent_of_heat_by_frequency_cm-1": {"0 to 100": 78, "100 to 200": 8, "200 to 300": 3, "300 to 400": 2, "400 to 500": 4, "500 to 600": 5}, "percent_of_heat_by_branch": {"1": 20, "2": 25, "3": 22, "4": 1, "5": 2, "6": 1, "7 to 60": 29}, "modes_that_carry_the_most_heat": [{"branch": 3, "at": "q = (0, 0, 1/9)", "equivalent_wavevectors": 2, "frequency_cm-1": 27, "speed_km_per_s": 4.2, "lifetime_ps": 42, "percent_of_heat": 5.5}, {"branch": 1, "at": "q = (0, 0, 1/9)", "equivalent_wavevectors": 2, "frequency_cm-1": 14, "speed_km_per_s": 2.5, "lifetime_ps": 93, "percent_of_heat": 4.2}, {"branch": 3, "at": "q = (1/7, 0, −1/9)", "equivalent_wavevectors": 2, "frequency_cm-1": 29, "speed_km_per_s": 3.9, "lifetime_ps": 29, "percent_of_heat": 3.7}, {"branch": 2, "at": "q = (0, 1/5, 1/9)", "equivalent_wavevectors": 4, "frequency_cm-1": 20, "speed_km_per_s": 2.3, "lifetime_ps": 33, "percent_of_heat": 2.6}, {"branch": 3, "at": "q = (1/7, 0, 0)", "equivalent_wavevectors": 2, "frequency_cm-1": 17, "speed_km_per_s": 2.5, "lifetime_ps": 40, "percent_of_heat": 2.3}, {"branch": 2, "at": "q = (0, 0, 1/9)", "equivalent_wavevectors": 2, "frequency_cm-1": 15, "speed_km_per_s": 2.4, "lifetime_ps": 51, "percent_of_heat": 2.2}, {"branch": 3, "at": "q = (0, 1/5, 0)", "equivalent_wavevectors": 2, "frequency_cm-1": 18, "speed_km_per_s": 2.5, "lifetime_ps": 37, "percent_of_heat": 2.2}, {"branch": 2, "at": "q = (1/7, 0, 0)", "equivalent_wavevectors": 2, "frequency_cm-1": 14, "speed_km_per_s": 1.9, "lifetime_ps": 64, "percent_of_heat": 2.1}], "heat_capacity_weighted_anharmonic_linewidth_percent_of_frequency": 3.2, "cubic_forces_at_classical_thermal_displacements_percent_of_harmonic": 17, "four_phonon_percent_of_heat_carrying_phonons_scattering": 15, "tunnelling_percent_of_conductivity": 12}, "structure": {"cell": {"a": 7.249, "b": 10.421, "c": 6.641, "beta": 105.9}, "sites": [["Sn", "4e", 0.134, 0.0671, 0.2861], ["Si", "4e", 0.3073, 0.7156, 0.4839], ["S", "4e", 0.0551, 0.6739, 0.9043], ["S", "4e", 0.2233, 0.5215, 0.4229], ["S", "4e", 0.4967, 0.7295, 0.7979]], "relaxed_in": "r²SCAN+rVV10", "starting_structure": "a calculated one from the Alexandria database"}, "ground_state": {"method": "r²SCAN+rVV10", "program": "dft", "energy_above_hull_meV_per_atom": 0, "magnetic_order": "none"}, "notes_on_the_results": {"notes": ["The direction of the lowest principal value lies 1° from the normal to b and c.", "The conductivity would be 16% higher without four-phonon scattering, and unchanged in the relaxation-time approximation.", "Our own correction for the longest sound waves, which phono3py's mesh samples poorly, gives 15% of the conductivity.", "The grains' walls are taken to scatter every phonon. The conductivity in grains includes 0.16 W/(m K) of tunnelling, which was calculated again with the walls' scattering added to the modes' widths. The values by axis within one grain include tunnelling.", "Tunnelling isn't calculated again for the mean values without four-phonon scattering and with one isotope of each element, but is held at 0.16 W/(m K).", "By the fitted force constants, the lowest optical mode at Γ is 45 cm⁻¹, with 91% of its kinetic energy on Sn; and the lowest mode of the waves that double the cell, at q = (1/2, 1/2, 0), is 28 cm⁻¹, with 53% of its kinetic energy on Sn, 36% on S (15% on S3 and 10% on S1) and 12% on Si. Under 40 cm⁻¹ the fit can be off by tens of cm⁻¹, and can hide a weak instability. A mode can be low because its atoms are heavy, so these shares needn't show which atom is held most loosely.", "A separate calculation of its harmonic spectrum, by frozen waves, found no imaginary mode at its own wavevectors."]}, "run_times": {"this_property": ["Drawing of randomly displaced supercells: 1 s on 4 vCPUs (Intel Xeon).", "r²SCAN+rVV10 single point, 74 runs: from 9 s (60 atoms, 4 k-points) to 33 s (100 atoms, 6 k-points) on 16 vCPUs (AMD EPYC), summing to 21 min.", "r²SCAN DFPT permittivity and Born charges with their ground state (20 atoms, 32 k-points, further k-points of its own for the field's response): 1.9 min on 16 vCPUs (AMD EPYC).", "phono3py and FourPhonon, phonon Boltzmann transport with three-phonon scattering and randomly sampled four-phonon processes, after a fit of force constants to given forces (20 atoms, 315 three-phonon q-points): 6.0 min on 16 vCPUs (AMD EPYC).", "Together these used 7.7 vCPU-hours."]}}